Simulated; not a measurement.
{"material": "ScPd on F-terminated diamond(001)", "family": "contacts to diamond", "design": {"semiconductor": "diamond", "face": "(001)", "contact": "ScPd", "termination": "F"}, "name": "ScPd on F-terminated diamond(001)", "semiconductor": "diamond", "semiconductor_face": "(001)", "contact": "ScPd", "contact_structure": "relaxed from COD 1523179", "contact_space_group": "Pm-3m", "spin": "none, so any magnetic order is left out", "terminating_element": "F", "segregated_element": null, "method": "Periodic cells of alternating semiconductor and contact, each with two interfaces and its own orientation of the contact, which takes the strain. The learned potential PET-MAD chose each cell's endings and arrangement. Our DFT code then relaxed all but the semiconductor's middle in r²SCAN (PAW, 480 eV). A barrier joins r²SCAN's Fermi level to the bulk's HSE06 band edges through the electrostatic potential in that middle, with spin–orbit coupling in the valence edge. It and the interface energy are means of the cell's two interfaces. The interface energy is against the bulk semiconductor and the strained contact, whose strain energy is the learned potential's, at the chemical potentials given, which are in the middle of any range that is left free, and against the pure element for any added atoms. That with no reservoir has each cell at the potentials that favour it least, of those that the two crystals allow. A relaxation has settled once its forces are under 0.12 eV/Å and the next step promises under 0.03 eV, or once they are under 0.35 eV/Å and two steps have gained under 0.03 eV.", "check_against_measurements": {"summary": "This method failed its comparison with measurements on such contacts. Against published hole barriers of 38 contacts on bare or terminated diamond, it was 0.62 eV off (root mean square), and 0.31 eV too high on average. The difference between two contacts or terminations was 0.66 eV off, which ties with the 0.67 eV of predicting none. Compounds and interface energies are unchecked. That comparison came before terminated faces were made to keep their order, and a rerun of most of those cases was no better. The calculated gap is 5.30 eV, against a measured 5.47 (as quoted by Baumann and Nemanich, Journal of Applied Physics 83, 2072, 1998). So these values are this method's, and aren't known to be a real contact's.", "properties": {}}, "notes": ["with one cell, the barrier is that of the arrangement found, and another search could give a different one", "the interface energy includes the added atoms' binding, against their own gas or crystal, so it can be negative", "every interface is clean and at 0 K; the search lets the outer 3 to 4 Å of each crystal mix, which for a reactive metal can take up most or all of the contact, as that may be only 11 Å thick", "the search is short and can miss the lowest arrangement, and the barriers have no image lowering or band bending", "the k-mesh is shifted to leave out the zone's centre, so states at a band's very edge aren't sampled; a negative barrier means that the Fermi level lies in the band, and its size is rough", "VASP supplied the band edges' small steps from the k-mesh to the true extrema, and the spin–orbit shift", "each face has one terminating atom for each of its outer atoms, and the search favoured arrangements that keep that layer on it under the contact"], "electron_barrier_eV": 0.41, "hole_barrier_eV": 4.89, "hse06_band_gap_eV": 5.3, "interface_energy_J_per_m2": -2.31, "interface_energy_with_no_reservoir_J_per_m2": -1.86, "values_are": "means over the cells", "cells_without_a_result": 0, "barrier_standard_error_eV": 0.23, "barrier_standard_error_is": "from the 0.23 eV by which such a contact's cells usually scatter", "chemical_potentials_against_the_elements_eV": {"C": 0.0, "Sc": -0.93, "Pd": -0.93}, "cells": [{"contact_face": "(100)", "contact_strains_percent": [-3.3, -3.3], "area_angstrom2": 50.7, "formula": "C160F16Pd20Sc23", "electron_barrier_eV": 0.41, "hole_barrier_eV": 4.89, "interface_energy_J_per_m2": -2.31, "k_mesh": [4, 4, 1], "largest_force_eV_per_angstrom": 0.191, "relaxation_settled": true, "thickest_mixed_layer_angstrom": 0.0, "contact_atoms": 43, "contact_atoms_over_3.6_angstrom_from_the_semiconductors": 43, "structure_from_the_learned_potential": {"lattice_angstrom": [[5.035, 5.035, 0.0], [-5.035, 5.035, 0.0], [1.261, -2.53, 36.907]], "species": ["Pd", "Pd", "Pd", "Pd", "Pd", "Sc", "Sc", "Sc", "Sc", "F", "F", "F", "F", "F", "F", "F", "F", "C", "C", "C", "C", "C", "C", "C", "C", "C", "C", "C", "C", "C", "C", "C", "C", "C", "C", "C", "C", "C", "C", "C", "C", "C", "C", "C", "C", "C", "C", "C", "C", "C", "C", "C", "C", "C", "C", "C", "C", "C", "C", "C", "C", "C", "C", "C", "C", "C", "C", "C", "C", "C", "C", "C", "C", "C", "C", "C", "C", "C", "C", "C", "C", "C", "C", "C", "C", "C", "C", "C", "C", "C", "C", "C", "C", "C", "C", "C", "C", "C", "C", "C", "C", "C", "C", "C", "C", "C", "C", "C", "C", "C", "C", "C", "C", "C", "C", "C", "C", "C", "C", "C", "C", "C", "C", "C", "C", "C", "C", "C", "C", "C", "C", "C", "C", "C", "C", "C", "C", "C", "C", "C", "C", "C", "C", "C", "C", "C", "C", "C", "C", "C", "C", "C", "C", "C", "C", "C", "C", "C", "C", "C", "C", "C", "C", "C", "C", "C", "C", "C", "C", "C", "C", "C", "C", "C", "C", "C", "C", "F", "F", "F", "F", "F", "F", "F", "F", "Sc", "Sc", "Sc", "Sc", "Pd", "Pd", "Pd", "Pd", "Pd", "Sc", "Sc", "Sc", "Sc", "Sc", "Pd", "Pd", "Pd", "Pd", "Pd", "Sc", "Sc", "Sc", "Sc", "Sc", "Pd", "Pd", "Pd", "Pd", "Pd", "Sc", "Sc", "Sc", "Sc", "Sc"], "cartesian_positions_angstrom": [[1.535, 7.707, -12.071], [-0.148, 1.552, -12.055], [-2.379, 6.013, -12.056], [0.968, 4.895, -12.067], [-1.266, 8.819, -11.758], [2.93, 6.113, -10.437], [1.452, 2.956, -10.423], [-0.428, 6.489, -10.435], [-3.981, 4.606, -10.426], [0.039, 2.526, -8.354], [-2.553, 5.033, -8.363], [-0.01, 5.046, -8.34], [-2.496, 2.515, -8.342], [0.002, 7.579, -8.338], [2.52, 5.01, -8.339], [5.018, 5.045, -8.329], [-2.49, 7.543, -8.335], [0.46, 2.521, -7.018], [0.448, 5.041, -7.017], [2.071, 7.551, -7.021], [-2.973, 5.032, -7.028], [-4.579, 5.034, -7.003], [2.058, 5.033, -7.011], [0.458, 7.552, -7.008], [2.066, 2.513, -7.012], [0.067, 3.781, -6.254], [0.068, 1.261, -6.25], [0.063, 6.295, -6.249], [2.447, 6.294, -6.253], [-2.586, 3.777, -6.256], [2.444, 3.773, -6.248], [-2.586, 6.29, -6.256], [0.069, 8.81, -6.242], [-1.26, 1.259, -5.429], [-1.26, 3.771, -5.43], [-1.262, 6.293, -5.424], [3.773, 3.779, -5.423], [1.256, 3.778, -5.261], [-3.772, 3.776, -5.263], [1.262, 1.26, -5.266], [1.257, 6.294, -5.266], [-1.259, 2.515, -4.497], [3.778, 5.039, -4.495], [-1.259, 7.554, -4.496], [-1.259, 5.031, -4.5], [-3.776, 5.038, -4.408], [1.258, 2.516, -4.406], [1.258, 5.037, -4.405], [1.259, 7.552, -4.407], [0.0, 0.0, -3.561], [0.0, 2.518, -3.561], [-2.518, 2.518, -3.561], [-2.518, 5.036, -3.561], [2.518, 2.518, -3.561], [2.518, 5.036, -3.561], [0.0, 5.036, -3.561], [0.0, 7.553, -3.561], [0.0, 1.259, -2.67], [0.0, 3.777, -2.67], [-2.518, 3.777, -2.67], [-2.518, 6.294, -2.67], [2.518, 3.777, -2.67], [2.518, 6.294, -2.67], [0.0, 6.294, -2.67], [0.0, 8.812, -2.67], [-3.777, 3.777, -1.78], [1.259, 1.259, -1.78], [-1.259, 1.259, -1.78], [-1.259, 3.777, -1.78], [-1.259, 6.294, -1.78], [3.777, 3.777, -1.78], [1.259, 3.777, -1.78], [1.259, 6.294, -1.78], [-3.777, 5.036, -0.89], [1.259, 2.518, -0.89], [-1.259, 2.518, -0.89], [-1.259, 5.036, -0.89], [-1.259, 7.553, -0.89], [3.777, 5.036, -0.89], [1.259, 5.036, -0.89], [1.259, 7.553, -0.89], [-2.518, 2.518, 0.0], [-2.518, 5.036, 0.0], [0.0, 0.0, 0.0], [0.0, 2.518, 0.0], [0.0, 5.036, 0.0], [0.0, 7.553, 0.0], [2.518, 2.518, 0.0], [2.518, 5.036, 0.0], [-2.518, 3.777, 0.89], [-2.518, 6.294, 0.89], [0.0, 1.259, 0.89], [0.0, 3.777, 0.89], [0.0, 6.294, 0.89], [0.0, 8.812, 0.89], [2.518, 3.777, 0.89], [2.518, 6.294, 0.89], [-1.259, 1.259, 1.78], [-1.259, 3.777, 1.78], [-3.777, 3.777, 1.78], [1.259, 1.259, 1.78], [1.259, 3.777, 1.78], [1.259, 6.294, 1.78], [-1.259, 6.294, 1.78], [3.777, 3.777, 1.78], [-1.259, 2.518, 2.67], [-1.259, 5.036, 2.67], [-3.777, 5.036, 2.67], [1.259, 2.518, 2.67], [1.259, 5.036, 2.67], [1.259, 7.553, 2.67], [-1.259, 7.553, 2.67], [3.777, 5.036, 2.67], [0.0, 0.0, 3.561], [0.0, 2.518, 3.561], [-2.518, 2.518, 3.561], [-2.518, 5.036, 3.561], [2.518, 2.518, 3.561], [2.518, 5.036, 3.561], [0.0, 5.036, 3.561], [0.0, 7.553, 3.561], [-0.004, 3.777, 4.446], [-0.0, 1.26, 4.444], [0.0, 8.812, 4.444], [-0.002, 6.294, 4.446], [2.519, 6.294, 4.455], [-2.517, 3.775, 4.455], [2.516, 3.777, 4.454], [-2.519, 6.295, 4.457], [-1.248, 3.776, 5.339], [1.245, 6.292, 5.337], [1.243, 3.775, 5.335], [-1.243, 1.261, 5.337], [1.245, 8.81, 5.336], [1.243, 1.259, 5.339], [-1.246, 6.294, 5.338], [-1.246, 8.812, 5.337], [1.243, 5.032, 6.226], [-3.796, 5.033, 6.226], [1.242, 7.552, 6.226], [-1.243, 5.035, 6.228], [1.242, 2.519, 6.228], [-1.241, 2.518, 6.229], [3.79, 5.038, 6.225], [-1.247, 7.552, 6.227], [-2.521, 5.032, 7.062], [2.518, 7.551, 7.063], [2.517, 5.037, 7.066], [2.515, 2.514, 7.066], [0.001, 5.033, 7.169], [0.002, 2.516, 7.173], [-0.004, 10.073, 7.17], [-0.003, 7.55, 7.166], [-2.52, 3.774, 7.924], [-2.525, 6.29, 7.922], [2.522, 6.294, 7.927], [2.515, 3.776, 7.923], [-0.003, 6.293, 8.092], [-0.002, 3.775, 8.098], [-0.002, 1.257, 8.101], [-0.002, 8.811, 8.092], [-1.333, 6.294, 8.909], [1.326, 6.291, 8.912], [-3.712, 3.78, 8.916], [3.706, 3.773, 8.915], [-3.711, 6.295, 8.921], [-1.332, 3.772, 8.917], [1.326, 3.776, 8.916], [3.709, 6.292, 8.921], [1.709, 7.554, 9.67], [-1.718, 7.549, 9.677], [-1.716, 5.034, 9.67], [1.703, 2.52, 9.688], [1.72, 5.035, 9.675], [3.332, 5.03, 9.684], [-3.322, 5.037, 9.69], [-1.72, 2.512, 9.689], [1.238, 7.564, 10.999], [-1.254, 7.524, 11.004], [1.233, 2.51, 11.012], [-1.243, 5.029, 10.995], [3.803, 5.034, 11.003], [1.272, 5.064, 11.006], [-1.291, 2.511, 11.026], [-3.743, 5.048, 11.031], [-2.329, 5.469, 13.08], [2.32, 7.12, 13.079], [0.836, 3.963, 13.088], [-0.843, 8.626, 13.09], [-0.006, 6.297, 14.413], [-3.924, 4.062, 14.71], [-1.116, 3.49, 14.712], [2.23, 2.374, 14.724], [2.798, 5.186, 14.721], [2.027, 7.239, 16.407], [0.94, 4.265, 16.414], [-0.002, 1.259, 15.945], [-0.944, 8.322, 16.411], [-2.031, 5.347, 16.408], [-1.013, 3.221, 18.033], [3.064, 5.286, 18.032], [1.961, 2.266, 18.034], [-4.032, 4.33, 18.033], [-0.005, 6.293, 18.175], [2.031, 7.308, 19.782], [1.014, 4.254, 19.782], [-0.004, 1.255, 19.783], [-1.022, 8.327, 19.782], [-2.04, 5.273, 19.782], [-1.014, 3.22, 21.532], [3.065, 5.281, 21.537], [1.961, 2.262, 21.534], [-4.031, 4.326, 21.537], [-0.006, 6.291, 21.39], [2.026, 7.232, 23.155], [0.939, 4.259, 23.15], [-0.003, 1.25, 23.614], [-0.944, 8.314, 23.153], [-2.03, 5.342, 23.158]]}, "structure_relaxed_in_r2scan": {"lattice_angstrom": [[5.035, 5.035, 0.0], [-5.035, 5.035, 0.0], [1.264, -2.526, 37.183]], "species": ["Pd", "Pd", "Pd", "Pd", "Pd", "Sc", "Sc", "Sc", "Sc", "F", "F", "F", "F", "F", "F", "F", "F", "C", "C", "C", "C", "C", "C", "C", "C", "C", "C", "C", "C", "C", "C", "C", "C", "C", "C", "C", "C", "C", "C", "C", "C", "C", "C", "C", "C", "C", "C", "C", "C", "C", "C", "C", "C", "C", "C", "C", "C", "C", "C", "C", "C", "C", "C", "C", "C", "C", "C", "C", "C", "C", "C", "C", "C", "C", "C", "C", "C", "C", "C", "C", "C", "C", "C", "C", "C", "C", "C", "C", "C", "C", "C", "C", "C", "C", "C", "C", "C", "C", "C", "C", "C", "C", "C", "C", "C", "C", "C", "C", "C", "C", "C", "C", "C", "C", "C", "C", "C", "C", "C", "C", "C", "C", "C", "C", "C", "C", "C", "C", "C", "C", "C", "C", "C", "C", "C", "C", "C", "C", "C", "C", "C", "C", "C", "C", "C", "C", "C", "C", "C", "C", "C", "C", "C", "C", "C", "C", "C", "C", "C", "C", "C", "C", "C", "C", "C", "C", "C", "C", "C", "C", "C", "C", "C", "C", "C", "C", "C", "F", "F", "F", "F", "F", "F", "F", "F", "Sc", "Sc", "Sc", "Sc", "Pd", "Pd", "Pd", "Pd", "Pd", "Sc", "Sc", "Sc", "Sc", "Sc", "Pd", "Pd", "Pd", "Pd", "Pd", "Sc", "Sc", "Sc", "Sc", "Sc", "Pd", "Pd", "Pd", "Pd", "Pd", "Sc", "Sc", "Sc", "Sc", "Sc"], "cartesian_positions_angstrom": [[1.536, 7.704, -12.206], [-0.142, 1.559, -12.203], [-2.388, 6.005, -12.203], [0.966, 4.894, -12.204], [-1.266, 8.818, -11.883], [2.924, 6.049, -10.646], [1.512, 2.937, -10.623], [-0.418, 6.552, -10.646], [-4.042, 4.626, -10.623], [0.028, 2.521, -8.342], [-2.54, 5.032, -8.343], [-0.018, 5.048, -8.318], [-2.495, 2.512, -8.324], [-0.014, 7.554, -8.339], [2.534, 5.031, -8.34], [5.037, 5.028, -8.347], [-2.519, 7.556, -8.348], [0.474, 2.521, -7.012], [0.471, 5.039, -7.006], [2.049, 7.554, -7.011], [-2.992, 5.034, -7.015], [-4.563, 5.032, -7.01], [2.045, 5.036, -7.009], [0.476, 7.55, -7.006], [2.045, 2.518, -7.012], [0.085, 3.778, -6.238], [0.083, 1.257, -6.246], [0.082, 6.297, -6.237], [2.43, 6.293, -6.241], [-2.602, 3.778, -6.24], [2.434, 3.776, -6.243], [-2.598, 6.295, -6.245], [0.084, 8.809, -6.241], [-1.262, 1.257, -5.435], [-1.259, 3.774, -5.428], [-1.258, 6.296, -5.426], [3.776, 3.78, -5.429], [1.261, 3.777, -5.25], [-3.777, 3.776, -5.251], [1.26, 1.258, -5.256], [1.257, 6.294, -5.25], [-1.258, 2.513, -4.503], [3.777, 5.038, -4.502], [-1.259, 7.557, -4.502], [-1.259, 5.034, -4.502], [-3.776, 5.036, -4.404], [1.259, 2.516, -4.404], [1.259, 5.035, -4.402], [1.259, 7.554, -4.402], [0.0, 0.0, -3.561], [0.0, 2.518, -3.561], [-2.518, 2.518, -3.561], [-2.518, 5.036, -3.561], [2.518, 2.518, -3.561], [2.518, 5.036, -3.561], [0.0, 5.036, -3.561], [0.0, 7.553, -3.561], [0.0, 1.259, -2.67], [0.0, 3.777, -2.67], [-2.518, 3.777, -2.67], [-2.518, 6.294, -2.67], [2.518, 3.777, -2.67], [2.518, 6.294, -2.67], [0.0, 6.294, -2.67], [0.0, 8.812, -2.67], [-3.777, 3.777, -1.78], [1.259, 1.259, -1.78], [-1.259, 1.259, -1.78], [-1.259, 3.777, -1.78], [-1.259, 6.294, -1.78], [3.777, 3.777, -1.78], [1.259, 3.777, -1.78], [1.259, 6.294, -1.78], [-3.777, 5.036, -0.89], [1.259, 2.518, -0.89], [-1.259, 2.518, -0.89], [-1.259, 5.036, -0.89], [-1.259, 7.553, -0.89], [3.777, 5.036, -0.89], [1.259, 5.036, -0.89], [1.259, 7.553, -0.89], [-2.518, 2.518, 0.0], [-2.518, 5.036, 0.0], [0.0, 0.0, 0.0], [0.0, 2.518, 0.0], [0.0, 5.036, 0.0], [0.0, 7.553, 0.0], [2.518, 2.518, 0.0], [2.518, 5.036, 0.0], [-2.518, 3.777, 0.89], [-2.518, 6.294, 0.89], [0.0, 1.259, 0.89], [0.0, 3.777, 0.89], [0.0, 6.294, 0.89], [0.0, 8.812, 0.89], [2.518, 3.777, 0.89], [2.518, 6.294, 0.89], [-1.259, 1.259, 1.78], [-1.259, 3.777, 1.78], [-3.777, 3.777, 1.78], [1.259, 1.259, 1.78], [1.259, 3.777, 1.78], [1.259, 6.294, 1.78], [-1.259, 6.294, 1.78], [3.777, 3.777, 1.78], [-1.259, 2.518, 2.67], [-1.259, 5.036, 2.67], [-3.777, 5.036, 2.67], [1.259, 2.518, 2.67], [1.259, 5.036, 2.67], [1.259, 7.553, 2.67], [-1.259, 7.553, 2.67], [3.777, 5.036, 2.67], [0.0, 0.0, 3.561], [0.0, 2.518, 3.561], [-2.518, 2.518, 3.561], [-2.518, 5.036, 3.561], [2.518, 2.518, 3.561], [2.518, 5.036, 3.561], [0.0, 5.036, 3.561], [0.0, 7.553, 3.561], [-0.001, 3.777, 4.445], [-0.0, 1.259, 4.445], [-0.0, 8.812, 4.445], [-0.0, 6.294, 4.445], [2.519, 6.295, 4.455], [-2.516, 3.776, 4.455], [2.517, 3.777, 4.455], [-2.519, 6.294, 4.456], [-1.244, 3.778, 5.342], [1.245, 6.295, 5.34], [1.243, 3.776, 5.34], [-1.244, 1.261, 5.341], [1.245, 8.813, 5.339], [1.243, 1.258, 5.341], [-1.245, 6.294, 5.34], [-1.245, 8.812, 5.34], [1.245, 5.036, 6.229], [-3.793, 5.034, 6.232], [1.243, 7.554, 6.23], [-1.245, 5.036, 6.232], [1.246, 2.517, 6.23], [-1.246, 2.519, 6.233], [3.791, 5.036, 6.23], [-1.243, 7.552, 6.23], [-2.52, 5.034, 7.069], [2.515, 7.554, 7.069], [2.518, 5.037, 7.066], [2.519, 2.517, 7.066], [0.0, 5.034, 7.175], [0.0, 2.52, 7.176], [-0.001, 10.074, 7.179], [0.001, 7.551, 7.178], [-2.518, 3.777, 7.92], [-2.518, 6.294, 7.916], [2.518, 6.294, 7.917], [2.518, 3.777, 7.914], [-0.002, 6.291, 8.101], [-0.002, 3.778, 8.104], [-0.001, 1.263, 8.104], [-0.001, 8.811, 8.1], [-1.345, 6.298, 8.91], [1.343, 6.293, 8.908], [-3.696, 3.776, 8.913], [3.691, 3.775, 8.906], [-3.692, 6.296, 8.91], [-1.344, 3.777, 8.916], [1.344, 3.779, 8.905], [3.691, 6.292, 8.911], [1.736, 7.551, 9.672], [-1.739, 7.558, 9.673], [-1.732, 5.039, 9.675], [1.728, 2.522, 9.676], [1.735, 5.034, 9.672], [3.305, 5.032, 9.678], [-3.3, 5.038, 9.68], [-1.733, 2.514, 9.684], [1.263, 7.546, 11.013], [-1.246, 7.548, 11.012], [1.231, 2.524, 10.993], [-1.257, 5.042, 11.014], [3.804, 5.03, 10.992], [1.247, 5.042, 11.009], [-1.285, 2.508, 11.02], [-3.743, 5.044, 11.016], [-2.264, 5.448, 13.242], [2.262, 7.136, 13.242], [0.845, 4.024, 13.262], [-0.847, 8.557, 13.261], [-0.001, 6.291, 14.51], [-3.914, 4.067, 14.817], [-1.125, 3.482, 14.818], [2.232, 2.37, 14.818], [2.801, 5.177, 14.818], [2.014, 7.252, 16.559], [0.959, 4.272, 16.564], [-0.002, 1.256, 16.069], [-0.962, 8.311, 16.564], [-2.018, 5.332, 16.559], [-1.002, 3.209, 18.133], [3.086, 5.295, 18.123], [1.947, 2.253, 18.123], [-4.037, 4.339, 18.133], [-0.002, 6.292, 18.288], [2.031, 7.318, 19.891], [1.03, 4.256, 19.891], [-0.002, 1.256, 19.888], [-1.033, 8.327, 19.891], [-2.034, 5.264, 19.891], [-1.002, 3.21, 21.644], [3.084, 5.294, 21.656], [1.948, 2.252, 21.655], [-4.037, 4.338, 21.646], [-0.002, 6.291, 21.489], [2.013, 7.253, 23.23], [0.958, 4.272, 23.224], [-0.003, 1.255, 23.714], [-0.963, 8.31, 23.226], [-2.018, 5.33, 23.23]]}}], "notes_on_the_results": {"notes": ["the search could add or remove atoms at the chemical potentials given, as if from a reservoir, and the interface energy includes what that gained; had the two crystals been their only source, with pure elements left over, the same cells would give −1.86 J/m², or less if those elements reacted in turn"]}, "run_times": ["structure search with the learned potential PET-MAD (219 atoms): 1,577 s on 16 vCPUs (AMD EPYC).", "r²SCAN relaxation in our DFT code (219 atoms): 431 s on 16 vCPUs (Intel Xeon).", "r²SCAN single point in our DFT code (219 atoms): 648 s on 16 vCPUs (AMD EPYC)."]}